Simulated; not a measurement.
{"formula": "Rb2BaMo2O8", "space_group": "R-3m", "property": "dielectric response", "method": {"name": "r²SCAN perturbation theory, at 0 K", "program": "dft"}, "notes": ["The indices and the reflectance, at normal incidence, hold well below the gap and above the vibrations, and the polarisability is by Clausius and Mossotti's relation. A single permittivity is a mean over directions, and the single index and the reflectance follow from the mean electronic permittivity. The principal indices are listed lowest first, and the birefringence is their spread.", "Tensors have x along a and y in the plane of a and b, and a Born tensor is that of the atom at its site's listed position, with a row for each direction of the field. An element's sites are numbered in the structure's order.", "The listed frequencies are harmonic, at Γ and transverse, with each degenerate set given once, and a negative one is imaginary. Stability away from Γ wasn't calculated.", "The remaining notes are on the crystal's structure and ground state.", "In a wide-gap oxide of Ti, V, Nb, Ta, Mo or W, the gap in r²SCAN is typically 0 to 15% below the measured edge of absorption, by our tests."], "caution": "Some of these results are doubtful; see the notes after them.", "values": {"static_permittivity": null, "electronic_permittivity": 2.93, "ionic_permittivity": null, "refractive_index": 1.71, "principal_refractive_indices": [1.681, 1.729, 1.729], "birefringence": 0.048, "reflectance_below_the_gap": 0.069, "electronic_polarisability_Å3_per_formula_unit": 22.1, "static_permittivity_tensor": null, "electronic_permittivity_tensor": [[2.99, 0, 0], [0, 2.99, 0], [0, 0, 2.83]], "born_charges_e": [{"site": "Rb", "mean": 1.39, "tensor": [[1.26, 0, 0], [0, 1.26, 0], [0, 0, 1.66]]}, {"site": "Ba", "mean": 2.74, "tensor": [[3.0, 0, 0], [0, 3.0, 0], [0, 0, 2.21]]}, {"site": "Mo", "mean": 3.44, "tensor": [[3.59, 0, 0], [0, 3.59, 0], [0, 0, 3.15]]}, {"site": "O1", "mean": -1.36, "tensor": [[-0.84, 0, 0], [0, -0.84, 0], [0, 0, -2.39]]}, {"site": "O2", "mean": -1.61, "tensor": [[-2.34, 0.88, 0.32], [0.88, -1.33, -0.19], [0.36, -0.21, -1.17]]}], "infrared_active_frequencies_cm-1": [-40, 76, 123, 128, 138, 316, 326, 334, 829, 860, 920], "permittivity_that_each_adds": null, "other_optical_frequencies_cm-1": [75, 83, 90, 92, 98, 120, 128, 313, 348, 378, 828, 864, 916], "highest_polar_longitudinal_frequency_cm-1": 931}, "structure": {"cell": {"a": 6.072, "c": 22.213}, "sites": [["Rb", "6c", 0, 0, 0.1965], ["Ba", "3a", 0, 0, 0], ["Mo", "6c", 0, 0, 0.4013], ["O", "6c", 0, 0, 0.3221], ["O", "18h", 0.1597, 0.8403, 0.5733]], "relaxed_in": "r²SCAN", "starting_structure": "a calculated one from the Materials Cloud three-dimensional crystals database, as copied in the data set Massive Atomic Diversity"}, "ground_state": {"method": "r²SCAN", "program": "dft", "energy_above_hull_meV_per_atom": 0, "magnetic_order": "none"}, "notes_on_the_results": {"notes": ["The static permittivity is too unsure to count as a result. A vibration at Γ is imaginary, at 40i cm⁻¹, so in r²SCAN the crystal would distort, unless zero-point motion or heat holds it. The ions' response holds only at a minimum. Moving the atoms along the vibration at 40i cm⁻¹ would lower the space group to Cm or C2, or further, depending on how its components are combined. From the electrons and the real vibrations alone, the static permittivity would be 7.72 in the plane of a and b and 5.65 along c, with a mean of 7.03. That leaves out a polar vibration that came out imaginary or at zero, so a real crystal's value may be far higher for a field along that vibration's dipole.", "The lowest optical vibration's kinetic energy is 51% O and 43% Ba, and the highest one's 99% O.", "By site, the lowest vibration's kinetic energy is 43% Ba, 37% O1 and 14% O2.", "The structure's symmetry forbids piezoelectricity."], "on_the_method": {"known_error": "In our tests against measurements, in r²SCAN, electronic permittivities under 5, in transition metals' compounds, were typically 10% off (4 crystals)."}}, "run_times": {"this_property": ["r²SCAN DFPT Γ-point phonons, permittivity and Born charges with their ground state (13 atoms, 49 k-points, further k-points of its own for the field's response): 19 s on 16 vCPUs (AMD EPYC)."]}}